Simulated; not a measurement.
{"formula": "Ba2LaIrO6", "space_group": "Fm-3m", "property": "relaxed structure and formation energy", "method": {"name": "r²SCAN", "program": "our DFT code", "known_error": "On oxides and halides in our tests, it missed measured formation enthalpies by 0.07 eV per atom and volumes by 1% on average. Its competing phases and elements may have used one too. Put on one zero, their energies agreed within 0.13 meV per atom in nine of ten, but about one magnetic run in fifty ended in another state."}, "notes": ["A learned potential took the relaxation's first steps, and DFT finished it. No distortion of lower symmetry was looked for, except any that an order of spins or orbitals brings, so the crystal may be unstable against one.", "The values with spin–orbit coupling rest on a further run, with no atom moved and the spins started along c. All the others leave it out. In our tests on six compounds, our DFT code and VASP differed by 0.01 eV per atom on average in the coupling's effect on the formation energy.", "The hull is built from a list of measured and predicted phases of these elements, in the same method. Most of those were relaxed by a learned potential and then loosely by DFT, which in a few left the potential's cell as it was.", "In our tests the cohesive energies of 22 transition metals missed by 0.4 eV per atom on average, and a compound carries its elements' errors in proportion.", "The states at the Fermi level are averaged over about 0.1 eV.", "The formation energy is relative to bcc Ba, double hcp La, fcc Ir and O₂ molecules.", "Without a U, r²SCAN can turn an insulating oxide or halide with moments into a metal.", "The magnetic orders were compared without spin–orbit coupling, which is strong on Ir, and can change which is lowest.", "r²SCAN can give a metal moments that are too large, or that the real one lacks, and can choose the wrong order."], "caution": "Some of these results are doubtful; see the notes after them.", "values": {"formation_energy_eV_per_atom": -2.53, "energy_above_hull_meV_per_atom": 0, "cohesive_energy_eV_per_atom": 5.75, "band_gap_eV": 0.0, "states_at_fermi_level_per_eV_per_atom": 0.33, "unenhanced_sommerfeld_coefficient_mJ_per_K2_per_mol_of_atoms": 0.77, "density_g_per_cm3": 7.37, "volume_Å3_per_atom": 15.81, "magnetic_order": "ferromagnetic", "kind_of_order_is_decided_in_this_method": true, "net_moment_μB_per_formula_unit": 2.0, "formation_energy_with_spin_orbit_eV_per_atom": -2.546, "band_gap_with_spin_orbit_eV": 0.0, "states_at_fermi_level_with_spin_orbit_per_eV_per_atom": 0.26, "dimensions_of_bonding": 3, "is_polar": false, "nearest_neighbours_Å": {"Ir–O": 1.96, "La–O": 2.33, "Ba–O": 3.04}, "neighbours": {"Ba": "12 O at 3.04 Å [BaO₁₂ cuboctahedron]", "La": "6 O at 2.33 Å [LaO₆ octahedron]", "Ir": "6 O at 1.96 Å [IrO₆ octahedron]", "O": "1 Ir at 1.96 Å, 1 La at 2.33 Å and 4 Ba at 3.04 Å"}, "shortest_distances_of_other_pairs_Å": {"Ba–La": 3.72, "Ba–Ir": 3.72}, "lowest_mixture_of_other_formulas": [{"formula": "Ba3LaIr2O9", "space_group": "C2/c", "share_of_atoms": 0.5, "formation_energy_eV_per_atom": -2.305, "structure_is_from": "the Materials Project"}, {"formula": "Ba3IrO6", "space_group": "C2/m", "share_of_atoms": 0.333, "formation_energy_eV_per_atom": -2.226, "structure_is_from": "OQMD"}, {"formula": "La2O3", "space_group": "P-3m1", "share_of_atoms": 0.167, "formation_energy_eV_per_atom": -3.683, "structure_is_from": "the Materials Project"}], "energy_above_that_mixture_meV_per_atom": -21}, "structure": {"cell": {"a": 8.583}, "sites": [["Ba", "8c", 0.25, 0.25, 0.25], ["La", "4a", 0, 0, 0], ["Ir", "4b", 0.5, 0.5, 0.5], ["O", "24e", 0.2718, 0, 0]], "relaxed_in": "r²SCAN", "before_relaxation": {"source": "a calculated one from the Materials Project", "space_group": "Fm-3m", "cell": {"a": 8.655}, "sites": [["Ba", "8c", 0.25, 0.25, 0.25], ["La", "4a", 0, 0, 0], ["Ir", "4b", 0.5, 0.5, 0.5], ["O", "24e", 0.2707, 0, 0]]}}, "notes_on_the_results": {"notes": ["Another structure of this formula, one from the Materials Project in space group R-3, lies 3 meV per atom below the crystal, which counts as a tie, and has nearly the same volume.", "The relaxed crystal is itself among the listed phases, one from the Materials Project, and the Materials Project or the COD lists a sample in its space group.", "The Ir ions lie on a symmetry axis and, by a rough count from the net moment, may have their d level partly filled. Uniform strains that split it led to no clearly lower state, but no run started from a Jahn–Teller distortion that alternates from ion to ion. So r²SCAN could have missed a gap that needs such a distortion, or an order of the orbitals or charges.", "By the formula's charges, its Ir has four 5d electrons, and in an octahedron spin–orbit coupling usually leaves such an ion with no moment (J = 0). So the real crystal may well have no moments on Ir, and no order of them. In our tests K₂OsBr₆ and Ba₂YIrO₆ kept their moments even with the coupling, though both are really non-magnetic (Warzanowski et al., doi:10.1103/PhysRevB.108.125120, 2023; and Hammerath et al., arXiv:1707.06027, 2017)."]}, "run_times": {"relaxation_and_ground_state": ["The learned potential PET-MAD, first guess at the structure, which DFT may not use (10 atoms): 11 s on 4 vCPUs (AMD EPYC).", "Our DFT code, r²SCAN single point, 12 runs: from 5 s (10 atoms, 4×4×4 k-mesh, spin-polarised) to 21 s (20 atoms, 108 k-points, spin-polarised, light settings) on 4 vCPUs (AMD EPYC), summing to 2.1 min.", "Our DFT code, r²SCAN single point, 5 runs (spin-polarised): from 11 s (20 atoms, 108 k-points, light settings) to 29 s (40 atoms, 128 k-points) on 16 vCPUs (AMD EPYC), summing to 86 s.", "Our DFT code, r²SCAN relaxation, 4 runs (spin-polarised): from 8 s (10 atoms, 6×6×6 k-mesh, 5 steps) to 32 s (40 atoms, 100 k-points, 5 steps) on 16 vCPUs (AMD EPYC), summing to 69 s.", "Our DFT code, r²SCAN single point with band energies (10 atoms, 8×8×8 k-mesh, bands at 68 k-points, spin-polarised): 10 s on 16 vCPUs (AMD EPYC).", "Our DFT code, r²SCAN single point with band energies (10 atoms, 8×8×8 k-mesh, bands at 12 k-points, spin-polarised): 11 s on 4 vCPUs (AMD EPYC).", "Our DFT code, r²SCAN single point with density of states (10 atoms, 5×5×5 k-mesh, 10×10×10 k-mesh for the density of states, spin-polarised): 13 s on 4 vCPUs (AMD EPYC).", "Our DFT code, r²SCAN+SOC single point with density of states (10 atoms, 5×5×5 k-mesh, 10×10×10 k-mesh for the density of states): 51 s on 16 vCPUs (AMD EPYC).", "Together these used 68 vCPU-minutes."]}}